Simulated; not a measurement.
{"formula": "Ti2Ru", "space_group": "Cmcm", "property": "orbital make-up of the electronic states", "method": {"name": "r²SCAN, with Löwdin's projections of the states", "program": "our DFT code", "known_error": "In our tests on 61 crystals, our DFT code and VASP agreed within 0.05 eV on a centre and 1 point on a share nine times in ten, but another choice of orbitals often changes a share by 10 to 60% of itself, and typically moves a centre by 0.1 eV, or by 0.3 for an early metal's d and 0.7 for a metal's p."}, "notes": ["Our DFT code projects the states on free atoms' orbitals, made orthogonal by Löwdin's method, and our own script averages over energy, so counts and shares are approximate.", "A shell's centre is the mean energy of the middle 80% of its filled states, over all its element's atoms, and its marks are the means around their 10% and 90% points. Its count includes its share of the bonds, so a formally empty shell has one too.", "Energies are from the Fermi level, and states are counted down to −12 eV, or −17 for Ti 3d. A shell may have gaps between its marks, so its centre is a mean and needn't be a level. Weight in a distant band can pull a mark far out, and the centre too.", "Densities of states are of both spins, and are converged to about 5%, except beside narrow peaks and in dips. Those at the Fermi level are averaged over about 0.1 eV, so beside a steep edge they take in its tail.", "The rest of the states lies in shells that aren't named, such as most elements' outer s, or in no orbital, as between the atoms. Most metals' empty p shells aren't projected on, so their neighbours' counts and shares take in part of that weight."], "values": {"filled_shells": {"Ti 3d": {"electrons_per_atom": 2.9, "centre_eV": -1.78, "lower_mark_eV": -3.8, "upper_mark_eV": -0.3}, "Ru 4d": {"electrons_per_atom": 7.4, "centre_eV": -2.79, "lower_mark_eV": -4.1, "upper_mark_eV": -1.4}}, "states_at_the_fermi_level_per_eV_per_atom": 0.73, "mean_states_per_eV_per_atom_in_ranges_from_the_fermi_level": {"−1.5 to 0 eV": 0.95, "−0.3 to 0 eV": 0.82, "0 to 0.3 eV": 0.63, "0 to 1.5 eV": 0.94}, "shares_at_the_fermi_level_percent": {"Ti 3d": 75, "Ru 4d": 9, "the rest": 16}, "states_at_the_fermi_level_per_eV_per_atom_of_its_element": {"Ti 3d": 0.83, "Ru 4d": 0.19}}, "structure": {"cell": {"a": 3.091, "b": 13.306, "c": 4.43}, "sites": [["Ti", "4c", 0, 0.08, 0.25], ["Ti", "4c", 0, 0.7637, 0.25], ["Ru", "4c", 0, 0.4191, 0.25]], "relaxed_in": "r²SCAN", "starting_structure": "a calculated one from the Open Quantum Materials Database"}, "ground_state": {"method": "r²SCAN", "program": "our DFT code", "energy_above_hull_meV_per_atom": 1, "magnetic_order": "none"}, "notes_on_the_results": {"notes": ["Within 1.5 eV of the Fermi level the density of states, per eV and atom and averaged over about 0.1 eV, is highest (2.05) at the upper end of that range. Within 1.5 eV of the Fermi level it is lowest (0.46) at +0.80 eV."]}, "run_times": {"this_property": ["Our DFT code, r²SCAN single point with density of states (6 atoms, 1,152 k-points, 7,260-point k-mesh for the density of states): 26 s on 16 vCPUs (AMD EPYC)."]}}